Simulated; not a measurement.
{"formula": "Mg2CrRh5B2", "space_group": "P4/mbm", "property": "surface energy and work function", "of": {"face": "(0 0 1)", "terminations": ["Mg2CrB2, with 5 Rh at 1.45 Å beneath it as cut", "5 Rh, with Mg2CrB2 at 1.45 Å beneath it as cut"]}, "method": {"name": "r²SCAN on a slab", "program": "dft", "known_error": "In our r²SCAN tests on four faces of Fe and Ni, work functions were 0.25 to 1.0 eV too low, and Fe's mean surface energy matched measurement; other magnets' are untested."}, "notes": ["The slab was started in the crystal's magnetic order, and no other was tried at the face.", "The surface stress is rough: in our test on one face of a metal, it went from 0.8 to 1.9 N/m with the mesh and the thickness.", "The moments are sizes, for each element's outermost atoms, however deep those lie. Each is within a sphere whose radius is about 0.4 of its atom's shortest bond, so a change in that bond at the face changes the value by that alone.", "The cut breaks 22.6 Mg–Rh (2.76 to 2.92 Å), 13.6 Rh–B (2.13 to 2.20 Å), 11.3 Rh–Rh (2.90 Å), 9.1 Cr–Rh (2.59 Å), 4.5 Mg–Mg (2.90 Å) and 2.3 Cr–Cr (2.90 Å) bonds per nm², for the two new faces together.", "The slab's two sides differ, so its energy and stress are their means, and any pair of numbers is in the order of the terminations.", "The slab is bare and stoichiometric. A learned potential (PET-OMat) chose its cut and starting positions, from which r²SCAN relaxed it, with its middle held. A reconstruction may have been missed, and no other thickness was tried.", "The remaining notes are on the crystal's structure and ground state.", "r²SCAN can give a metal moments that are too large, or that the real one lacks, and can choose the wrong order."], "structure": {"cell": {"a": 9.399, "c": 2.897}, "sites": [["Mg", "4g", 0.1769, 0.6769, 0], ["Cr", "2a", 0, 0, 0], ["Rh", "2c", 0, 0.5, 0.5], ["Rh", "8j", 0.0711, 0.2176, 0.5], ["B", "4g", 0.3756, 0.8756, 0]], "relaxed_in": "r²SCAN", "starting_structure": "a calculated one from the Materials Cloud three-dimensional crystals database, as copied in the data set Massive Atomic Diversity", "slab": {"atoms": 80, "thickness_A": 11.6, "surface_cell": {"a": 9.4, "b": 9.4, "gamma": 90.0}}}, "values": {"mean_surface_energy_J_per_m2": 2.39, "work_function_eV": [3.28, 4.16], "mean_tensile_surface_stress_averaged_over_directions_N_per_m": 1.9, "outer_atoms_move_out_from_slab_middle_A": [{"Mg": -0.06, "Cr": 0.19, "B": -0.19}, {"Rh": -0.13}], "moment_within_spheres_of_topmost_atoms_μB": [{"Cr": 3.77}, {"Cr": 2.29}], "their_moment_within_spheres_in_the_crystal_μB": [{"Cr": 2.85}, {"Cr": 2.85}]}, "ground_state": {"method": "r²SCAN", "program": "dft", "energy_above_hull_meV_per_atom": 0, "magnetic_order": "antiferromagnetic"}, "notes_on_the_results": {"notes": ["Another cut of this face gives 2.46 J/m²."]}, "run_times": {"this_property": ["The learned potential PET-OMat, first guess at the structure, which DFT may not use (40 atoms): 8 s on 4 vCPUs (Intel Xeon).", "The learned potential PET-OMat, screening and relaxations of candidate slabs, 3 runs (at most 96 atoms): from 67 s to 88 s (both of those: 1 face) on 16 vCPUs (AMD EPYC), summing to 3.9 min.", "r²SCAN relaxation in a fixed cell, 5 runs (80 atoms, spin-polarised, cell with vacuum): from 2.1 min (16 k-points, 6 steps) to 6.4 min (28 k-points, 5 steps) on 16 vCPUs (AMD EPYC), summing to 22 min.", "r²SCAN single point, 8 runs (spin-polarised): from 97 s (40 atoms, 432 k-points) to 7.9 min (80 atoms, 36 k-points, cell with vacuum) on 16 vCPUs (AMD EPYC), summing to 33 min.", "Together these used 16 vCPU-hours.", "These runs were for 5 cuts of its faces together."]}}